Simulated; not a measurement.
{"formula": "Sr3CdIrO6", "space_group": "R-3c", "property": "band gap and magnetic moments under pressure", "method": {"name": "r²SCAN, from cells of slightly less and more volume with the shape and atoms relaxed, at 0 K", "program": "dft", "known_error": "In our tests of r²SCAN on nine mostly stiff crystals without moments, the gap's dE/d ln V was on average 1.0 eV from the measured one and its dE/dP 7 meV per GPa, though a soft crystal's error per GPa can be many times that, and those tests say nothing of a magnet's slopes."}, "notes": ["The remaining notes are on the crystal's structure and ground state.", "The ground state's two gaps alone don't show whether spin–orbit coupling has inverted the bands.", "The magnetic orders were compared without spin–orbit coupling, which is strong on Ir, and can change which is lowest.", "r²SCAN can choose the wrong magnetic order, or give one to a crystal that really has none."], "caution": "Some of these results are doubtful; see the notes after them.", "structure": {"cell": {"a": 9.629, "c": 11.688}, "sites": [["Sr", "18e", 0.3625, 0, 0.25], ["Cd", "6a", 0, 0, 0.25], ["Ir", "6b", 0, 0, 0], ["O", "36f", 0.0215, 0.1776, 0.3946]], "relaxed_in": "r²SCAN", "starting_structure": "a calculated one from the Materials Project"}, "values": {"gap_slope_with_pressure_meV_per_GPa": -7.4, "gap_slope_with_log_volume_eV": 0.84, "least_direct_gap_slope_with_log_volume_eV": 0.76, "log_moment_slope_with_log_volume": 0.08, "hydrostatic_bulk_modulus_GPa": 115}, "ground_state": {"method": "r²SCAN", "program": "dft", "energy_above_hull_meV_per_atom": 0, "band_gap_eV": 0.08, "band_gap_with_spin_orbit_eV": 0.16, "magnetic_order": "ferromagnetic", "kind_of_order_is_decided_in_this_method": false}, "notes_on_the_results": {"notes": ["With 1% less and more volume (steps of 0.01 in ln V), and the shape and atoms relaxed, in the same magnetic order, the pressure changes by +1.18 and −1.12 GPa, which is a bulk modulus of 115 GPa. Each 1% of volume changes a by 0.37% and c by 0.27%.", "The r²SCAN gap changes by −9 meV when squeezed and by +8 meV when stretched, so dE/d ln V is 0.84 eV and dE/dP is −7.4 meV per GPa.", "The least direct gap changes by −8 meV when squeezed and by +7 meV when stretched, so its dE/d ln V is 0.76 eV and its dE/dP is −6.7 meV per GPa.", "The integral of the spin density's size, which is 0.10 μB per atom, changes by −0.08% when squeezed and by +0.08% when stretched, so d ln m/d ln V is 0.08. The net moment doesn't change.", "A slope of under 1 eV in the volume is within the method's error, so even its sign is unsure.", "Spin–orbit coupling may invert the bands, and these values, which leave it out, could then be far off.", "The remaining notes are on the crystal's structure and ground state.", "The magnetic order is undecided, since the lowest states are too close to rank with confidence.", "A distortion to a lower symmetry strains the crystal by up to 0.9% and shifts atoms by up to 0.04 Å, which is averaged out in the structure that is given.", "Without a U, the gap in r²SCAN of a compound with moments on an open d shell can be several times too narrow."]}, "run_times": {"this_property": ["r²SCAN relaxation in a fixed cell, 7 runs (22 atoms, 288 k-points, spin-polarised): from 61 s (1 step) to 2.7 min (5 steps) on 16 vCPUs (AMD EPYC), summing to 13 min.", "r²SCAN single point with band energies, 3 runs (22 atoms, 288 k-points, spin-polarised): from 74 s to 2.1 min (both of those: bands at 219 k-points) on 16 vCPUs (AMD EPYC), summing to 4.6 min.", "Together these used 4.8 vCPU-hours."]}}